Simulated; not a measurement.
{"formula": "Pd14PtTe", "space_group": "Amm2", "property": "magnetic ground state among collinear orders", "method": {"name": "r²SCAN", "program": "dft", "known_error": "On metals with no moment on V to Ni or in an f shell in our tests, it told rightly whether a magnet has a net moment or is an antiferromagnet in 4 of 7, gave moments to 7 of 18 that have no magnetic order, and made weak magnets' moments several times too large. Its competing phases and elements may have used any of our builds. Put on one zero, their energies agreed within 0.13 meV per atom in nine of ten, but about one magnetic run in fifty ended in another state."}, "notes": ["The moments are spins alone, and a site's is that within a sphere whose radius is about 0.4 of its atom's shortest bond.", "A label such as Pd1 counts that element's sites, in the structure's order.", "The values with spin–orbit coupling rest on a further run, with no atom moved and the spins started along c. All the others leave it out."], "caution": "Some of these results are doubtful; see the notes after them.", "structure": {"cell": {"a": 9.131, "b": 5.595, "c": 9.619}, "sites": [["Pd", "2a", 0, 0, 0], ["Pd", "2a", 0, 0, 0.5], ["Pd", "4c", 0.2478, 0, 0.1671], ["Pd", "4c", 0.2483, 0, 0.6673], ["Pd", "4d", 0, 0.2498, 0.2497], ["Pd", "4e", 0.5, 0.2488, 0.0823], ["Pd", "8f", 0.248, 0.2489, 0.4173], ["Pt", "2b", 0.5, 0, 0.332], ["Te", "2b", 0.5, 0, 0.8302]], "relaxed_in": "r²SCAN", "starting_structure": "a calculated one from the Alexandria database"}, "values": {"magnetic_order": "ferromagnetic", "kind_of_order_is_decided_in_this_method": false, "net_moment_μB_per_formula_unit": 3.57, "magnetisation_T": 0.17, "site_moments_μB": {"Pd1": 0.36, "Pd2": 0.23, "Pd3": 0.29, "Pd4": 0.22, "Pd5": 0.36, "Pd6": 0.12, "Pd7": 0.24, "Pt": 0.21}, "spin_polarisation_at_fermi_level_percent": -50, "with_spin_orbit": {"sizes_of_spin_moments_μB": {"Pd": {"from": 0.09, "to": 0.3}, "Pt": 0.14}, "net_spin_moment_μB_per_formula_unit": 2.78}, "without_it_on_the_same_k_points": {"sizes_of_spin_moments_μB": {"Pd": {"from": 0.13, "to": 0.36}, "Pt": 0.21}, "net_spin_moment_μB_per_formula_unit": 3.54}, "list_of_orders": [{"order": "parallel spins", "energy_meV_per_magnetic_atom": 0}, {"order": "spins opposed in all of the Pd4–Pd4 pairs at 4.60 Å, all of the bridged Pd4–Pd7 pairs at 5.38 Å and all of the bridged Pd7–Pd7 pairs at 5.39 Å (no moment on Pt)", "energy_meV_per_magnetic_atom": 2.4}, {"order": "no moments", "energy_meV_per_magnetic_atom": 4.4}]}, "ground_state": {"method": "r²SCAN", "program": "dft", "energy_above_hull_meV_per_atom": 46}, "notes_on_the_results": {"notes": ["By their coarse meshes of k-points, the list's energies can be several meV off.", "The polarisation is averaged over about 0.1 eV, and is negative since it favours the minority spin.", "The magnetic order is undecided, since the lowest states are too close to rank with confidence. One of them has opposed spins and no net moment, and the values are for another. The pairs that Te bridges at over 140° are Pd–Te–Pd at 5.38 Å (147°) and 5.39 Å (145°); and Pt–Te–Pt at 5.59 Å (179°). DFT often gives a metal weak moments that the real one lacks, so this one's may not be real.", "This is the lowest state found from 53 collinear starts. The list's distances and energies, per magnetic atom, are from rougher runs with fewer k-points, on the structure relaxed from parallel spins. With the full k-points, and relaxed only where that promised a gain, the best other state lies 1.9 meV per magnetic atom higher. The atoms that count as magnetic here are 6/7 of the Pd and all of the Pt."]}}